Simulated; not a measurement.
{"formula": "Y4IrAu3", "space_group": "P4/mmm", "property": "orbital make-up of the electronic states", "method": {"name": "r²SCAN, with Löwdin's projections of the states", "program": "our DFT code", "known_error": "In our tests on 61 crystals, our DFT code and VASP agreed within 0.05 eV on a centre and 1 point on a share nine times in ten, but another choice of orbitals often changes a share by 10 to 60% of itself, and typically moves a centre by 0.1 eV, or by 0.3 for an early metal's d and 0.7 for a metal's p."}, "notes": ["Our DFT code projects the states on free atoms' orbitals, made orthogonal by Löwdin's method, and our own script averages over energy, so counts and shares are approximate.", "A shell's centre is the mean energy of the middle 80% of its filled states, over all its element's atoms, and its marks are the means around their 10% and 90% points. Its count includes its share of the bonds, so a formally empty shell has one too.", "Energies are from the Fermi level, and states are counted down to −12 eV, or −17 for Y 4d. A shell may have gaps between its marks, so its centre is a mean and needn't be a level. Weight in a distant band can pull a mark far out, and the centre too.", "Densities of states are of both spins, and are converged to about 5%, except beside narrow peaks and in dips. Those at the Fermi level are averaged over about 0.1 eV, so beside a steep edge they take in its tail.", "The rest of the states lies in shells that aren't named, such as most elements' outer s, or in no orbital, as between the atoms. Most metals' empty p shells aren't projected on, so their neighbours' counts and shares take in part of that weight.", "The d shell of Y is wide enough to take in part of the neighbours' states, so its weight in the filled states and at the Fermi level can be too high.", "These states are calculated without spin–orbit coupling, which would split Au 5d and Ir 5d."], "values": {"filled_shells": {"Y 4d": {"electrons_per_atom": 2.1, "centre_eV": -2.69, "lower_mark_eV": -5.6, "upper_mark_eV": -0.4}, "Ir 5d": {"electrons_per_atom": 8.1, "centre_eV": -2.46, "lower_mark_eV": -3.5, "upper_mark_eV": -1.4}, "Au 5d": {"electrons_per_atom": 9.6, "centre_eV": -5.11, "lower_mark_eV": -5.7, "upper_mark_eV": -4.2}}, "states_at_the_fermi_level_per_eV_per_atom": 0.59, "mean_states_per_eV_per_atom_in_ranges_from_the_fermi_level": {"−1.5 to 0 eV": 0.49, "−0.3 to 0 eV": 0.63, "0 to 0.3 eV": 0.6, "0 to 1.5 eV": 0.74}, "shares_at_the_fermi_level_percent": {"Y 4d": 51, "Ir 5d": 13, "Au 5d": 6, "the rest": 30}, "states_at_the_fermi_level_per_eV_per_atom_of_its_element": {"Y 4d": 0.6, "Ir 5d": 0.62, "Au 5d": 0.087}}, "structure": {"cell": {"a": 3.524, "c": 14.332}, "sites": [["Y", "2g", 0, 0, 0.1153], ["Y", "2g", 0, 0, 0.3721], ["Ir", "1c", 0.5, 0.5, 0], ["Au", "1d", 0.5, 0.5, 0.5], ["Au", "2h", 0.5, 0.5, 0.2467]], "relaxed_in": "r²SCAN", "starting_structure": "a calculated one from the Alexandria database"}, "ground_state": {"method": "r²SCAN", "program": "our DFT code", "energy_above_hull_meV_per_atom": 34, "magnetic_order": "none"}, "notes_on_the_results": {"notes": ["Within 1.5 eV of the Fermi level the density of states, per eV and atom and averaged over about 0.1 eV, is highest (1.08) at +0.95 eV. Within 1.5 eV of the Fermi level it is lowest (0.30) at −1.35 eV."]}, "run_times": {"this_property": ["Our DFT code, r²SCAN single point with density of states (8 atoms, 300 k-points, 1,805-point k-mesh for the density of states): 16 s on 16 vCPUs (AMD EPYC)."]}}